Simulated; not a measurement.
{"formula": "Ba3AgGa", "space_group": "C2/m", "property": "magnetic ground state among collinear orders", "method": {"name": "r²SCAN", "program": "dft", "known_error": "On metals with no moment on V to Ni or in an f shell in our tests, it told rightly whether a magnet has a net moment or is an antiferromagnet in 4 of 7, gave moments to 7 of 18 that have no magnetic order, and made weak magnets' moments several times too large. Its competing phases and elements may have used any of our builds. Put on one zero, their energies agreed within 0.13 meV per atom in nine of ten, but about one magnetic run in fifty ended in another state."}, "notes": ["The moments are spins alone, and a site's is that within a sphere whose radius is about 0.4 of its atom's shortest bond.", "A label such as Ba1 counts that element's sites, in the structure's order.", "The polarisation is averaged over about 0.1 eV.", "r²SCAN can give a metal moments that are too large, or that the real one lacks, and can choose the wrong order."], "caution": "Some of these results are doubtful; see the notes after them.", "values": {"magnetic_order": "ferrimagnetic", "kind_of_order_is_decided_in_this_method": false, "net_moment_μB_per_formula_unit": 0.21, "magnetisation_T": 0.011, "site_moments_μB": {"Ba1": [0.07, -0.07], "Ba3": [0.06, -0.01], "Ga": [0.06, -0.06]}, "spin_polarisation_at_fermi_level_percent": 1, "list_of_orders": [{"order": "parallel spins", "energy_meV_per_magnetic_atom": -1.3}, {"order": "weak moments", "energy_meV_per_magnetic_atom": 0.0}, {"order": "no moments", "energy_meV_per_magnetic_atom": 25}]}, "structure": {"cell": {"a": 19.76, "b": 4.449, "c": 10.087, "beta": 99.94}, "sites": [["Ba", "4i", 0.0642, 0, 0.3435], ["Ba", "4i", 0.2189, 0, 0.6964], ["Ba", "4i", 0.4002, 0, 0.0413], ["Ag", "4i", 0.4345, 0, 0.4001], ["Ga", "4i", 0.2279, 0, 0.0457]], "relaxed_in": "r²SCAN", "starting_structure": "a calculated one from the Alexandria database"}, "ground_state": {"method": "r²SCAN", "program": "dft", "energy_above_hull_meV_per_atom": 46}, "notes_on_the_results": {"notes": ["By their coarse meshes of k-points, the list's energies can be several meV off.", "The magnetic order is undecided, since the lowest states are too close to rank with confidence. One of them has a net moment of 0.6 μB per formula unit, and the values are for another. Spins are opposed in all of the Ga–Ga pairs at 2.61 Å and in none of the Ba3–Ga pairs at 3.37 Å.", "No state is clearly lower than this one, of those found from seven collinear starts. The list's distances and energies, per magnetic atom, are from rougher runs with fewer k-points, on the structure relaxed from parallel spins. With the two compared states relaxed and with the full k-points, the best other state whose large spins aren't parallel, which has no moments, lies 21 meV per magnetic atom higher. One rougher run, whose opposed spins are slight within the atomic spheres, ended 1.7 meV per magnetic atom above parallel spins, and isn't counted among the other states. So parallel spins may lead by less or not at all. The atoms that count as magnetic here are half of the Ba and all of the Ga."]}}